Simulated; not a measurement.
{"formula": "FeCoAl2", "space_group": "Pmma", "property": "relaxed structure and formation energy", "method": {"name": "r²SCAN", "program": "dft", "known_error": "On magnetic metals in our tests, it missed measured formation enthalpies by 0.08 eV per atom and volumes by 2% on average. Its competing phases and elements may have used one too. Put on one zero, their energies agreed within 0.13 meV per atom in nine of ten, but about one magnetic run in fifty ended in another state."}, "notes": ["A learned potential took the relaxation's first steps, and DFT finished it. No distortion of lower symmetry was looked for, except any that an order of spins or orbitals brings, so the crystal may be unstable against one.", "The hull is built from a list of measured and predicted phases of these elements, in the same method. Most of those were relaxed by a learned potential and then loosely by DFT, which in a few left the potential's cell as it was.", "In our tests the cohesive energies of 22 transition metals missed by 0.4 eV per atom on average, and a compound carries its elements' errors in proportion.", "The states at the Fermi level are averaged over about 0.1 eV.", "A label such as Al1 counts that element's sites, in the structure's order.", "The formation energy is relative to ferromagnetic bcc Fe, ferromagnetic fcc Co (lower in r²SCAN than its usual form) and fcc Al.", "r²SCAN puts the magnetic metals Cr, Fe and Co too low in energy beside many of their compounds, so one that has been made can seem unstable, most of all where that element is among its competing phases. In our tests, the formation energies of CoSb, Co₂P, Zr₂Co, HfCo₂, FeGe, FeSi and Cr₃Si lay about 0.1 to 0.2 eV per atom above measured ones, but those of Pt's alloys with Cr or Fe (CrPt₃, FePt, FePt₃ and Fe₃Pt) lay about as far below.", "r²SCAN can give a metal moments that are too large, or that the real one lacks, and can choose the wrong order."], "caution": "Some of these results are doubtful; see the notes after them.", "values": {"formation_energy_eV_per_atom": -0.349, "energy_above_hull_meV_per_atom": 41, "cohesive_energy_eV_per_atom": 4.49, "band_gap_eV": 0.0, "states_at_fermi_level_per_eV_per_atom": 0.47, "unenhanced_sommerfeld_coefficient_mJ_per_K2_per_mol_of_atoms": 1.11, "density_g_per_cm3": 5.94, "volume_Å3_per_atom": 11.8, "magnetic_order": "antiferromagnetic", "kind_of_order_is_decided_in_this_method": true, "net_moment_μB_per_formula_unit": 0.0, "dimensions_of_bonding": 3, "is_polar": false, "nearest_neighbours_Å": {"Co–Al": 2.44, "Fe–Al": 2.48}, "neighbours": {"Fe": "8 Al (4 at 2.48, 2 at 2.51 and 2 at 2.53 Å), 4 Fe (2 at 2.83 and 2 at 2.91 Å) and 2 Co at 2.89 Å", "Co": "8 Al (2 at 2.44, 2 at 2.46 and 4 at 2.48 Å), 4 Co (2 at 2.83 and 2 at 2.87 Å) and 2 Fe at 2.89 Å", "Al1": "6 Co (2 at 2.44 and 4 at 2.48 Å), 2 Fe at 2.51 Å and 6 Al (4 at 2.83 and 2 at 2.89 Å)", "Al2": "2 Co at 2.46 Å, 6 Fe (4 at 2.48 and 2 at 2.53 Å) and 6 Al (2 at 2.83, 2 at 2.89 and 2 at 2.95 Å)"}, "lowest_mixture_of_other_formulas": [{"formula": "CoAl", "space_group": "Pm-3m", "share_of_atoms": 0.5, "formation_energy_eV_per_atom": -0.537, "structure_is_from": "the Materials Project"}, {"formula": "Fe3Al4", "space_group": "C2/m", "share_of_atoms": 0.35, "formation_energy_eV_per_atom": -0.251, "structure_is_by_analogy": true}, {"formula": "Fe2Al", "space_group": "P-3m1", "share_of_atoms": 0.15, "formation_energy_eV_per_atom": -0.227, "structure_is_from": "Alexandria"}], "energy_above_that_mixture_meV_per_atom": 41}, "structure": {"cell": {"a": 4.081, "b": 2.83, "c": 8.173}, "sites": [["Fe", "2e", 0.25, 0, 0.1267], ["Co", "2e", 0.25, 0, 0.6235], ["Al", "2f", 0.25, 0.5, 0.3801], ["Al", "2f", 0.25, 0.5, 0.8696]], "relaxed_in": "r²SCAN", "before_relaxation": {"source": "a calculated one from the Alexandria database", "space_group": "Pmma", "cell": {"a": 4.053, "b": 2.851, "c": 8.102}, "sites": [["Fe", "2e", 0.25, 0, 0.1243], ["Co", "2e", 0.25, 0, 0.6229], ["Al", "2f", 0.25, 0.5, 0.3742], ["Al", "2f", 0.25, 0.5, 0.8744]]}}, "notes_on_the_results": {"notes": ["Another structure of this formula, one built by analogy with a form of CoNiAl₂, in space group P4/mmm, lies 26 meV per atom below the crystal. That structure has a formation energy of −0.376 eV per atom and 11.9 Å³ per atom, and is listed with 4 atoms in its primitive cell. On its own mesh of k-points, that structure's gap is zero in r²SCAN."]}, "run_times": {"relaxation_and_ground_state": ["The learned potential PET-OMat, first guess at the structure, which DFT may not use (8 atoms): 8 s on 4 vCPUs (Intel Xeon).", "r²SCAN single point, 7 runs (8 atoms): from 11 s (480 k-points, light settings) to 46 s (420 k-points, spin-polarised, light settings) on 4 vCPUs (AMD EPYC), summing to 2.9 min.", "r²SCAN single point, 20 runs (spin-polarised): from 9 s (16 atoms, 240 k-points, light settings) to 19 s (16 atoms, 256 k-points, light settings) on 16 vCPUs (AMD EPYC), summing to 4.1 min.", "r²SCAN relaxation, 8 runs (spin-polarised): from 16 s (8 atoms, 420 k-points, 6 steps) to 34 s (16 atoms, 196 k-points, 8 steps) on 16 vCPUs (AMD EPYC), summing to 3.1 min.", "r²SCAN single point, 6 runs (8 atoms, spin-polarised): from 36 s (96 k-points) to 4.7 min (480 k-points, light settings) on 4 vCPUs (AMD EPYC), summing to 10 min.", "r²SCAN single point with band energies (8 atoms, 900 k-points, bands at 388 k-points, spin-polarised): 27 s on 16 vCPUs (AMD EPYC).", "Together these used 2.9 vCPU-hours."]}}